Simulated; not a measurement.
{"formula": "La5Sn2O12", "space_group": "C2/m", "property": "surface energy and work function", "of": {"face": "(0 0 1)", "terminations": ["2 O, with La at 0.15 Å beneath it as cut", "La, with 2 O at 0.50 Å beneath it as cut"]}, "method": {"name": "r²SCAN on a slab", "program": "dft", "known_error": "In our r²SCAN tests on four faces of Fe and Ni, work functions were 0.25 to 1.0 eV too low, and Fe's mean surface energy matched measurement; other magnets' are untested."}, "notes": ["The slab was started in the crystal's magnetic order, and no other was tried at the face.", "The surface stress is rough: in our test on one face of a metal, it went from 0.8 to 1.9 N/m with the mesh and the thickness.", "The cut breaks 14.7 La–O (2.46 to 2.53 Å) bonds per nm², for the two new faces together.", "The slab's two sides differ, so its energy and stress are their means, and any pair of numbers is in the order of the terminations.", "The slab is bare and stoichiometric. A learned potential (PET-OMat) chose its cut and starting positions, from which r²SCAN relaxed it, with its middle held. A reconstruction may have been missed, and no other thickness was tried.", "The values leave out spin–orbit coupling.", "The remaining notes are on the crystal's structure and ground state.", "r²SCAN can give a metal moments that are too large, or that the real one lacks, and can choose the wrong order."], "caution": "The crystal's structure or ground state is in some doubt; see the notes after the results.", "values": {"mean_surface_energy_J_per_m2": 0.98, "work_function_eV": [5.58, 3.42], "mean_tensile_surface_stress_averaged_over_directions_N_per_m": 0.2, "outer_atoms_move_out_from_slab_middle_A": [{"O": -0.03}, {"La": -0.14}]}, "structure": {"cell": {"a": 13.099, "b": 6.216, "c": 7.751, "beta": 107.09}, "sites": [["La", "2a", 0, 0, 0], ["La", "4i", 0.3027, 0, 0.6605], ["La", "4i", 0.3055, 0, 0.1428], ["Sn", "4h", 0, 0.2431, 0.5], ["O", "4i", -0.0001, 0, 0.682], ["O", "4i", 0.4986, 0, 0.6788], ["O", "8j", 0.1556, 0.2482, 0.0757], ["O", "8j", 0.1632, 0.2655, 0.5834]], "relaxed_in": "r²SCAN", "starting_structure": "a calculated one from the Alexandria database", "slab": {"atoms": 38, "thickness_A": 14.8, "surface_cell": {"a": 6.22, "b": 7.25, "gamma": 115.4}}}, "ground_state": {"method": "r²SCAN", "program": "dft", "energy_above_hull_meV_per_atom": 64, "magnetic_order": "ferromagnetic", "kind_of_order_is_decided_in_this_method": false}, "notes_on_the_results": {"notes": ["Another cut of this face gives 0.9 J/m².", "The remaining notes are on the crystal's structure and ground state.", "The crystal's carriers and moments are those of holes in its anions' p bands. A functional without exact exchange spreads such holes too far, and so can a hybrid on the same symmetric structure. A real crystal would probably trap them, on single anions or in bonds between two, and not be a magnetic metal."]}, "run_times": {"this_property": ["The learned potential PET-OMat, first guess at the structure, which DFT may not use (19 atoms): 8 s on 4 vCPUs (AMD EPYC).", "The learned potential PET-OMat, screening and relaxations of candidate slabs, 3 runs (at most 96 atoms): from 86 s (1 face) to 5.3 min (14 faces) on 16 vCPUs, summing to 8.8 min.", "r²SCAN relaxation in a fixed cell, 7 runs (spin-polarised, cell with vacuum): from 96 s (38 atoms, 30 k-points, 6 steps) to 9.0 min (76 atoms, 15 k-points, 12 steps) on 16 vCPUs (AMD EPYC), summing to 30 min.", "r²SCAN single point, 12 runs: from 56 s (19 atoms, 9×9×9 k-mesh, spin-polarised) to 8.2 min (76 atoms, 40 k-points, spin-polarised, cell with vacuum) on 16 vCPUs (AMD EPYC), summing to 37 min.", "r²SCAN single point with band energies, 4 runs (cell with vacuum): from 2.6 min (76 atoms, 45 k-points, bands at 14 k-points) to 12 min (76 atoms, 40 k-points, bands at 17 k-points, spin-polarised) on 16 vCPUs (AMD EPYC), summing to 25 min.", "Together these used 27 vCPU-hours.", "These runs were for 6 cuts of its faces together."]}}